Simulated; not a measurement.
{"formula": "La2Co2SnC", "space_group": "Immm", "property": "magnetic ground state among collinear orders", "method": {"name": "r²SCAN", "program": "dft", "known_error": "On metals of V to Ni other than oxides and halides in our tests, it told rightly whether a magnet has a net moment or is an antiferromagnet in 82 of 96, made strong magnets' net moments 14% too large on average, and gave moments to 13 of 22 that have no magnetic order. Its competing phases and elements may have used any of our builds. Put on one zero, their energies agreed within 0.13 meV per atom in nine of ten, but about one magnetic run in fifty ended in another state."}, "notes": ["The moments are spins alone, and a site's is that within a sphere whose radius is about 0.4 of its atom's shortest bond.", "The values with spin–orbit coupling rest on a further run, with no atom moved and the spins started along c. All the others leave it out.", "r²SCAN puts the magnetic metals Cr, Fe and Co too low in energy beside many of their compounds, so one that has been made can seem unstable, most of all where that element is among its competing phases.", "Plain r²SCAN's moments in the antiferromagnetic metals that we tested were about right where the measured ones are large, but 1 to 2 μB too high where those are about 2 μB or less. Plain r²SCAN also gives moments, small or large, to many metals that have no magnetic order."], "caution": "Some of these results are doubtful; see the notes after them.", "structure": {"cell": {"a": 4.379, "b": 6.179, "c": 8.98}, "sites": [["La", "4i", 0, 0, 0.3096], ["Co", "4g", 0, 0.2169, 0], ["Sn", "2b", 0, 0.5, 0.5], ["C", "2d", 0.5, 0, 0.5]], "relaxed_in": "r²SCAN", "starting_structure": "a calculated one, made by putting other elements into a structure from the Materials Project or the Crystallography Open Database and relaxing it with the learned potential PET-OMat"}, "values": {"magnetic_order": "antiferromagnetic", "kind_of_order_is_decided_in_this_method": true, "net_moment_μB_per_formula_unit": 0.0, "site_moments_μB": {"Co": [0.86, -0.86]}, "with_spin_orbit": {"sizes_of_spin_moments_μB": {"Co": 0.84}}, "without_it_on_the_same_k_points": {"sizes_of_spin_moments_μB": {"Co": 0.85}}, "list_of_orders": [{"order": "the ground state's order (spins opposed in none of the Co–Co pairs at 2.72 Å, all at 3.48 Å, none at 4.35 Å and half at 4.99 Å)", "energy_meV_per_magnetic_atom": -18.1}, {"order": "spins opposed in none of the Co–Co pairs at 2.72 Å, none at 3.48 Å, none at 4.35 Å and all at 4.99 Å (0.5 μB on Co)", "energy_meV_per_magnetic_atom": -8.7}, {"order": "parallel spins (0.4 μB on Co)", "energy_meV_per_magnetic_atom": 0}, {"order": "spins opposed in none of the Co–Co pairs at 2.72 Å, all at 3.48 Å, all at 4.35 Å and half at 4.99 Å (0.6 μB on Co)", "energy_meV_per_magnetic_atom": 0.3}, {"order": "spins opposed in all of the Co–Co pairs at 2.72 Å, all at 3.48 Å, all at 4.35 Å and half at 4.99 Å (0.4 μB on Co)", "energy_meV_per_magnetic_atom": 4.2}]}, "ground_state": {"method": "r²SCAN", "program": "dft", "energy_above_hull_meV_per_atom": 108}, "notes_on_the_results": {"notes": ["By their coarse meshes of k-points, the list's energies can be several meV off.", "Spins are parallel out to 2.68 Å, and opposed in all of the Co–Co pairs at 3.50 Å and in none at 4.38 Å. The spins form (011) layers 2.2 to 2.9 Å apart, two up and two down.", "This is the lowest state found from 11 collinear starts. The list's distances and energies, per Co, are from rougher runs with fewer k-points, on the structure relaxed from parallel spins. With the two compared states relaxed and with the full k-points, this state lies 21 meV per Co below parallel spins. The list leaves out further states, from +2.9 up."]}}